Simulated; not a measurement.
{"material": "amorphous SiO₂/largely crystalline HfO₂ with an oxide layer of 50% B and 50% Zr", "family": "dipole layers between amorphous silica and largely crystalline hafnia", "design": {"dopant": "B", "codopant": "Zr", "share": 50}, "added_cations_1e14_per_cm2": {"B": 3.63, "Zr": 3.63}, "method": "Learned potentials made this structure. NEP89 quenched the two films, and PET-MAD relaxed them, and then, with every mass set to 25 u, melted the middle of the stack at 5000 K, held it at 3200 K for 4.5 ps, cooled it to 1400 K in 9 ps and then to 100 K, and relaxed it. r²SCAN at 500 eV (PAW, Γ point, dipole correction) then relaxed it for up to 12 steps, towards 0.12 eV/Å. Atoms tagged 0 stayed where the potentials put them, and those tagged 2 moved as one body. The undoped stacks' and crystalline oxides' values were calculated beforehand in the DFT code, with the same PAW files. A threshold shift is the vacuum step of a blank, which is the same stack with a layer of HfO₂, less this stack's.", "check_against_measurements": "This method missed its check: for six elements, differences between mean shifts were 0.32 V off, where 0.25 was allowed and predicting no change gives 0.44. That supports a large change's direction, and not its size. The other quantities are unchecked. No measured shift was compared for B. No measured shift was compared for Zr.", "limits": "There is no silicon channel, gate metal or fixed charge, and the layer was put at the interface by hand. The potentials have no explicit long-range electrostatics. PET-MAD's energies favour large dipoles more than r²SCAN's do, so it probably exaggerates differences between layers. The slab's free faces can set its gap. The melt's height is fixed by an assumed volume for each oxide, which the added thickness mostly repeats.", "note": "This is one small glass. Its step scatters from glass to glass by 0.6 to 1.2 V, depending on the layer, so only the mean of many is a prediction. A state's shares are as the DFT code divides it among the atoms, and another division would give other shares.", "zero_of_the_shifts": "The blank only adds HfO₂ to HfO₂, which should shift nothing, yet its vacuum step lies 0.26 ± 0.05 V from that of the stack with no layer, for an unknown cause. So the zero of these shifts is unsure by about that much, and those from the blank were mostly more negative than the measured ones. This layer's mean shift is negative from the blank and positive from the stack with no layer, so the calculation doesn't show which way it moves a threshold.", "threshold_shift_of_all_cells_V": {"mean": -0.126, "standard_error": 0.064, "cells": 127, "mean_from_the_stack_with_no_layer": 0.138}, "r2SCAN": {"vacuum_step_hafnia_less_silica_eV": -2.368, "slab_gap_eV": 4.045, "highest_filled_state_shares": {"O": 0.94, "Si": 0.01, "Hf": 0.02, "B": 0.01, "Zr": 0.02}, "lowest_empty_state_shares": {"O": 0.39, "Si": 0.0, "Hf": 0.61, "B": 0.0, "Zr": 0.0}, "threshold_shift_V": 0.867, "largest_force_left_eV_per_angstrom": 0.103, "dopants": {"B": {"effective_coordination_number": 2.96, "oxygen_bond_angstrom": 1.37, "share_of_its_oxygens_on_Si": 0.17, "share_of_its_oxygens_on_Hf": 0.42}, "Zr": {"effective_coordination_number": 5.03, "oxygen_bond_angstrom": 2.055, "share_of_its_oxygens_on_Si": 0.39, "share_of_its_oxygens_on_Hf": 0.33}}, "Si_O_Si_bridges": 43, "oxygens_on_one_Si": 10, "O_O_bonds": 0}, "structure_from_the_learned_potentials": {"cell_angstrom": [10.5, 10.5, 29.0], "elements": "O Si O O O O Si O O O Si O O O Si O O Si O Si O Si O O O Si O Si Si O Si Si O O O O Si O O O O O Si O O O O O Si Si Si Si O O O O O O O O Si O O Si Si Si O O Si O Si O O Hf O Hf Hf Hf Hf O Hf O Hf Hf O O Hf O Hf O Hf O Hf O O Hf O O O Hf O Hf O O O O O O O O O O Hf O O O O O O O O O O O Hf Hf Hf O Hf O O Hf O O O O Hf O Hf O Hf O O O B O Zr O O O Zr O O O B B O O Zr O O B Zr O O O", "tags": "0101000010011010010001010111010000100011110111101101010110111110100100111122112212211212121122221111122122211221212221111222122111121211122221211111111111111111111111", "positions_angstrom": [[2.121, 7.28, 5.192], [6.462, 8.404, 9.936], [10.264, 1.556, 7.927], [7.467, 4.642, 13.081], [2.691, 8.242, 7.681], [8.355, 8.876, 6.747], [4.831, 10.38, 6.076], [0.05, 10.174, 5.966], [4.544, 2.372, 14.089], [6.27, 8.581, 8.314], [0.687, 0.964, 6.703], [2.506, 9.37, 11.208], [1.458, 2.645, 9.838], [10.127, 7.461, 5.563], [1.541, 8.075, 11.246], [0.096, 8.623, 7.979], [5.405, 4.219, 6.342], [5.708, 5.471, 10.103], [1.073, 3.748, 7.532], [0.381, 2.865, 8.686], [3.674, 9.359, 5.497], [8.523, 4.025, 10.409], [3.021, 3.514, 5.669], [7.985, 8.703, 10.486], [0.8, 4.905, 5.208], [6.194, 4.742, 16.634], [9.958, 5.1, 13.713], [4.507, 2.066, 12.512], [0.868, 6.426, 5.776], [6.971, 4.422, 10.079], [1.425, 3.586, 5.957], [3.498, 0.993, 8.298], [4.831, 1.484, 5.602], [4.603, 10.494, 7.668], [5.857, 2.742, 11.931], [6.742, 6.724, 6.585], [9.913, 8.779, 6.517], [4.023, 2.496, 7.9], [3.512, 0.706, 9.85], [1.817, 4.668, 11.571], [8.494, 9.818, 12.711], [9.19, 5.306, 11.175], [6.857, 8.356, 6.829], [4.354, 5.325, 11.003], [2.36, 7.046, 12.172], [9.528, 3.626, 9.226], [6.31, 6.903, 10.497], [1.055, 6.288, 7.394], [3.09, 5.581, 12.039], [8.768, 5.584, 12.71], [1.317, 7.613, 8.284], [8.875, 8.53, 11.864], [0.813, 2.128, 5.554], [0.0, 8.43, 11.631], [2.126, 0.716, 7.446], [4.402, 0.47, 12.268], [3.313, 2.706, 11.689], [6.137, 9.443, 5.832], [8.411, 2.812, 11.497], [1.47, 7.311, 9.824], [3.927, 10.121, 10.985], [0.697, 2.268, 12.223], [4.944, 5.433, 15.972], [5.452, 5.758, 6.955], [7.276, 3.044, 12.642], [3.242, 7.932, 6.164], [4.287, 6.706, 6.348], [5.212, 9.235, 10.56], [4.372, 2.923, 6.357], [5.309, 5.519, 8.562], [1.8, 3.067, 11.363], [8.493, 7.192, 12.826], [9.012, 9.107, 15.403], [8.125, 5.807, 18.522], [2.59, 3.397, 21.787], [4.341, 4.811, 22.273], [2.279, 2.746, 16.061], [9.833, 3.315, 19.696], [4.34, 10.058, 22.286], [6.095, 5.923, 21.992], [6.156, 8.369, 19.587], [9.589, 3.393, 21.791], [0.84, 4.809, 22.273], [2.85, 8.582, 19.692], [4.455, 7.421, 19.639], [2.59, 0.671, 21.99], [0.772, 5.677, 17.384], [4.339, 8.684, 23.758], [0.671, 0.527, 18.514], [7.837, 3.436, 23.745], [4.459, 0.611, 18.411], [6.297, 3.201, 16.34], [9.591, 2.142, 23.375], [2.59, 8.645, 21.803], [4.337, 3.439, 23.744], [0.842, 10.057, 22.286], [6.427, 1.732, 18.839], [2.606, 10.191, 18.41], [1.117, 2.122, 19.699], [9.434, 8.451, 19.682], [5.985, 9.816, 18.076], [7.842, 4.809, 22.276], [0.84, 6.243, 23.804], [7.821, 9.762, 20.084], [4.341, 1.0, 23.803], [6.088, 3.399, 21.789], [6.088, 8.646, 21.803], [0.867, 4.688, 20.156], [7.904, 4.279, 20.072], [0.841, 0.999, 23.805], [0.843, 3.438, 23.744], [9.982, 6.307, 15.789], [2.591, 7.39, 23.382], [4.282, 4.631, 20.205], [7.846, 6.243, 23.806], [9.59, 0.666, 21.995], [6.093, 0.671, 21.992], [2.053, 7.277, 18.252], [9.961, 6.859, 18.579], [7.502, 7.722, 17.748], [0.788, 9.466, 20.11], [9.592, 5.921, 21.988], [9.589, 8.642, 21.801], [4.341, 6.244, 23.802], [5.886, 3.446, 19.696], [7.839, 10.056, 22.288], [6.091, 2.147, 23.373], [4.347, 8.605, 13.94], [2.583, 3.629, 19.668], [7.69, 0.883, 16.274], [2.222, 4.157, 17.736], [2.592, 2.148, 23.372], [4.427, 9.907, 20.176], [2.589, 5.923, 21.988], [10.283, 1.215, 14.136], [4.078, 2.263, 19.456], [7.815, 0.387, 18.149], [7.841, 0.998, 23.808], [9.592, 7.389, 23.382], [0.841, 8.684, 23.758], [6.092, 7.392, 23.384], [7.763, 7.102, 20.094], [7.836, 8.683, 23.759], [1.095, 1.511, 16.872], [5.573, 8.924, 14.415], [4.02, 1.555, 16.629], [5.795, 1.568, 15.376], [7.391, 2.039, 13.904], [3.874, 8.069, 16.779], [9.664, 4.441, 18.058], [8.598, 0.292, 14.41], [6.168, 4.895, 18.297], [9.281, 1.618, 18.865], [2.22, 6.606, 16.048], [10.39, 5.236, 14.991], [2.77, 7.406, 17.047], [3.641, 5.434, 13.543], [0.764, 4.39, 15.641], [4.053, 6.85, 14.914], [7.619, 5.498, 16.416], [6.12, 10.155, 14.572], [0.776, 1.907, 13.543], [8.042, 7.519, 15.801], [6.246, 7.759, 14.891], [9.616, 9.734, 18.116], [1.891, 2.259, 14.237]]}, "structure_after_r2SCAN": {"cell_angstrom": [10.5, 10.5, 29.0], "elements": "O Si O O O O Si O O O Si O O O Si O O Si O Si O Si O O O Si O Si Si O Si Si O O O O Si O O O O O Si O O O O O Si Si Si Si O O O O O O O O Si O O Si Si Si O O Si O Si O O Hf O Hf Hf Hf Hf O Hf O Hf Hf O O Hf O Hf O Hf O Hf O O Hf O O O Hf O Hf O O O O O O O O O O Hf O O O O O O O O O O O Hf Hf Hf O Hf O O Hf O O O O Hf O Hf O Hf O O O B O Zr O O O Zr O O O B B O O Zr O O B Zr O O O", "tags": "0101000010011010010001010111010000100011110111101101010110111110100100111122112212211212121122221111122122211221212221111222122111121211122221211111111111111111111111", "positions_angstrom": [[2.121, 7.28, 5.192], [6.491, 8.432, 9.935], [10.264, 1.556, 7.927], [7.581, 4.547, 13.207], [2.691, 8.242, 7.681], [8.355, 8.876, 6.747], [4.831, 10.38, 6.076], [0.05, 10.174, 5.966], [4.411, 2.2, 14.308], [6.27, 8.581, 8.314], [0.687, 0.964, 6.703], [2.574, 9.383, 11.205], [1.394, 2.695, 9.92], [10.127, 7.461, 5.563], [1.613, 8.082, 11.248], [0.096, 8.623, 7.979], [5.405, 4.219, 6.342], [5.715, 5.497, 10.106], [1.073, 3.748, 7.532], [0.381, 2.865, 8.686], [3.674, 9.359, 5.497], [8.51, 3.928, 10.459], [3.021, 3.514, 5.669], [8.03, 8.663, 10.504], [0.8, 4.905, 5.208], [6.392, 4.672, 16.768], [10.034, 5.107, 13.908], [4.413, 2.046, 12.686], [0.868, 6.426, 5.776], [7.005, 4.487, 10.147], [1.425, 3.586, 5.957], [3.498, 0.993, 8.298], [4.831, 1.484, 5.602], [4.603, 10.494, 7.668], [5.701, 2.889, 12.177], [6.742, 6.724, 6.585], [9.913, 8.779, 6.517], [4.023, 2.496, 7.9], [3.537, 0.756, 9.864], [1.874, 4.714, 11.647], [8.56, 9.681, 12.798], [9.33, 5.057, 11.317], [6.857, 8.356, 6.829], [4.385, 5.304, 11.034], [2.456, 7.08, 12.184], [9.485, 3.564, 9.237], [6.256, 6.948, 10.504], [1.055, 6.288, 7.394], [3.163, 5.61, 12.094], [8.884, 5.47, 12.809], [1.317, 7.613, 8.284], [8.939, 8.444, 11.866], [0.813, 2.128, 5.554], [0.068, 8.41, 11.647], [2.126, 0.716, 7.446], [4.46, 0.472, 12.31], [3.16, 2.598, 11.893], [6.137, 9.443, 5.832], [8.226, 2.68, 11.482], [1.507, 7.32, 9.826], [3.981, 10.169, 10.99], [0.56, 2.464, 12.368], [5.14, 5.413, 16.152], [5.452, 5.758, 6.955], [7.219, 3.002, 12.721], [3.242, 7.932, 6.164], [4.287, 6.706, 6.348], [5.291, 9.33, 10.558], [4.372, 2.923, 6.357], [5.309, 5.519, 8.562], [1.723, 3.121, 11.454], [8.584, 7.073, 12.768], [9.122, 9.082, 15.548], [8.345, 5.697, 18.713], [2.825, 3.278, 21.976], [4.575, 4.692, 22.462], [2.447, 2.658, 16.125], [10.056, 3.21, 19.876], [4.575, 9.939, 22.476], [6.329, 5.804, 22.182], [6.384, 8.288, 19.766], [9.824, 3.274, 21.98], [1.075, 4.689, 22.462], [3.07, 8.5, 19.868], [4.678, 7.346, 19.772], [2.825, 0.552, 22.18], [0.994, 5.604, 17.552], [4.574, 8.565, 23.948], [0.891, 0.441, 18.672], [8.071, 3.316, 23.935], [4.677, 0.532, 18.6], [6.442, 3.166, 16.32], [9.826, 2.023, 23.564], [2.824, 8.526, 21.992], [4.572, 3.32, 23.933], [1.076, 9.937, 22.476], [6.64, 1.66, 18.973], [2.828, 10.116, 18.613], [1.336, 2.026, 19.865], [9.644, 8.37, 19.852], [6.201, 9.736, 18.262], [8.077, 4.69, 22.466], [1.075, 6.124, 23.993], [8.044, 9.679, 20.265], [4.576, 0.881, 23.993], [6.322, 3.279, 21.978], [6.323, 8.527, 21.993], [1.105, 4.58, 20.351], [8.128, 4.186, 20.266], [1.076, 0.879, 23.994], [1.078, 3.318, 23.933], [10.167, 6.287, 15.998], [2.825, 7.27, 23.572], [4.505, 4.531, 20.385], [8.081, 6.123, 23.996], [9.825, 0.546, 22.185], [6.327, 0.552, 22.182], [2.272, 7.232, 18.395], [10.175, 6.765, 18.772], [7.714, 7.659, 17.964], [1.001, 9.376, 20.295], [9.826, 5.802, 22.178], [9.823, 8.523, 21.991], [4.575, 6.125, 23.992], [6.104, 3.337, 19.888], [8.074, 9.937, 22.478], [6.326, 2.027, 23.563], [4.587, 8.493, 14.012], [2.806, 3.527, 19.824], [7.772, 0.832, 16.411], [2.41, 4.034, 17.883], [2.826, 2.028, 23.562], [4.654, 9.807, 20.367], [2.824, 5.804, 22.177], [10.146, 1.295, 14.206], [4.306, 2.157, 19.688], [8.022, 0.313, 18.262], [8.076, 0.878, 23.998], [9.827, 7.27, 23.572], [1.075, 8.565, 23.948], [6.327, 7.273, 23.573], [7.987, 6.998, 20.281], [8.07, 8.564, 23.949], [1.332, 1.426, 17.042], [5.791, 8.828, 14.527], [4.206, 1.48, 16.844], [5.865, 1.493, 15.497], [7.32, 1.931, 13.937], [4.015, 8.076, 16.846], [9.885, 4.352, 18.259], [8.572, 0.194, 14.468], [6.395, 4.715, 18.435], [9.495, 1.529, 19.022], [2.42, 6.505, 16.206], [10.523, 5.214, 15.17], [2.958, 7.359, 17.17], [3.735, 5.46, 13.604], [0.905, 4.354, 15.798], [4.243, 6.789, 15.04], [7.82, 5.432, 16.606], [6.305, 10.078, 14.676], [0.657, 1.995, 13.656], [8.247, 7.468, 16.015], [6.465, 7.695, 15.065], [9.827, 9.648, 18.278], [1.792, 2.214, 14.377]]}, "run_times": ["melt and quench of 2 cells with the learned potential PET-MAD, 64 runs (166 atoms): 2,030 to 6,661 s each on 4 vCPUs (AMD EPYC, Intel Xeon).", "r²SCAN relaxation, 127 runs (166 atoms): 93 to 760 s each on 16 vCPUs (AMD EPYC, Intel Xeon).", "HSE06 single point, 4 runs (166 atoms): 392 to 608 s each on 16 vCPUs (AMD EPYC)."]}